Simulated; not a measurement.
{"formula": "KNaAuP", "space_group": "P2_1/m", "property": "effective masses", "method": {"name": "r²SCAN+rVV10 without spin–orbit coupling or phonons, as the bare bands' conductivity masses, averaged over each edge's carriers at 300 K", "program": "The DFT code and BoltzTraP2 26.3.1", "known_error": "In our tests against HSE06 with spin–orbit coupling, r²SCAN's mean masses were 8% off for the electrons of 12 semiconductors and 13% off for the holes of nine, which were mostly too light."}, "notes": ["A carrier's mass is the harmonic mean over directions.", "The distance to the next band is the least at one k-point, among the states within 0.1 eV of the edge.", "Spin–orbit coupling on its heavy atoms can change the masses markedly.", "Coordinates of k are in the reciprocal axes of the conventional cell.", "The remaining notes are on the crystal's structure and ground state.", "With spin–orbit coupling a gap in r²SCAN+rVV10 is usually too narrow, so it needn't be nearer the real one than the gap without."], "caution": "Some of these results are doubtful; see the notes after them.", "values": {"electron_mass_mₑ": 0.21, "electron_masses_by_direction_mₑ": {"along b": 0.088, "at 2° from c": 0.56, "at 2° from the normal to the bc plane": 0.75}, "electron_density_of_states_mass_mₑ": 0.32, "effective_density_of_conduction_states_at_300_K_per_cm3": 4.6e+18, "conduction_bottom_at": "Γ", "distance_to_the_next_conduction_band_eV": 0.81, "hole_mass_mₑ": 1.4, "hole_masses_by_direction_mₑ": {"along b": 0.73, "at 5° from the normal to the ab plane": 1.5, "at 5° from a": 6.8}, "hole_density_of_states_mass_mₑ": 2.8, "effective_density_of_valence_states_at_300_K_per_cm3": 1.2e+20, "valence_top_at": "zone-boundary point k = (0.5, 0, −0.5)", "distance_to_the_next_valence_band_eV": 0.01}, "structure": {"cell": {"a": 5.662, "b": 5.804, "c": 6.088, "beta": 104.52}, "sites": [["K", "2e", 0.4559, 0.25, 0.8224], ["Na", "2e", 0.8218, 0.25, 0.4924], ["Au", "2a", 0, 0, 0], ["P", "2e", 0.2414, 0.25, 0.2854]], "relaxed_in": "r²SCAN+rVV10", "starting_structure": "a calculated one from the Open Quantum Materials Database"}, "ground_state": {"method": "r²SCAN+rVV10", "program": "dft", "energy_above_hull_meV_per_atom": 23, "magnetic_order": "none"}, "notes_on_the_results": {"notes": ["HSE06 puts the valence top at zone-boundary point k = (0, 0, 0.5), so the holes' masses may differ from these.", "The remaining notes are on the crystal's structure and ground state.", "At its size, the gap in r²SCAN+rVV10 is typically 20 to 40% too narrow, by our tests, and can be under half the real one."]}, "run_times": {"this_property": ["r²SCAN+rVV10 single point with band energies, 5 runs (8 atoms, 120 k-points): from 9 s (bands at 87 k-points) to 16 s (bands at 257 k-points) on 16 vCPUs, summing to 59 s.", "BoltzTraP2, band interpolation and Boltzmann transport (8 atoms, 3 bands, 594 irreducible k-points): 6 s on 4 vCPUs (AMD EPYC).", "Together these used 16 vCPU-minutes."]}}